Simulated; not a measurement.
{"formula": "ZnCrTiS4", "space_group": "Imma", "property": "effective masses", "method": {"name": "r²SCAN without spin–orbit coupling or phonons, as the bare bands' conductivity masses, averaged over each edge's carriers at 300 K", "program": "The DFT code and BoltzTraP2 26.3.1", "known_error": "Our tests don't cover masses that fail their checks, or that are from a gap under 0.1 eV."}, "notes": ["The remaining notes are on the crystal's structure and ground state.", "r²SCAN can choose the wrong magnetic order, or give one to a crystal that really has none."], "caution": "Some of these results are doubtful; see the notes after them.", "structure": {"cell": {"a": 7.081, "b": 7.216, "c": 10.08}, "sites": [["Zn", "4e", 0, 0.25, 0.6279], ["Cr", "4a", 0, 0, 0], ["Ti", "4c", 0.25, 0.25, 0.25], ["S", "8h", 0, 0.012, 0.2405], ["S", "8i", 0.2301, 0.25, 0.0049]], "relaxed_in": "r²SCAN", "starting_structure": "a calculated one from the Alexandria database"}, "values": {"electron_mass_mₑ": null, "hole_mass_mₑ": null}, "ground_state": {"method": "r²SCAN", "program": "dft", "energy_above_hull_meV_per_atom": 35, "magnetic_order": "antiferromagnetic", "kind_of_order_is_decided_in_this_method": false}, "notes_on_the_results": {"notes": ["Carrier masses, by BoltzTraP2 on the DFT code's bands in r²SCAN without spin–orbit coupling, whose gap is 0.06 eV. They are averaged over the carriers in all of a band edge's valleys at 300 K, with one relaxation time, and over magnetic domains. The figures in these notes are only a guide, and aren't given as values.", "Electrons: 0.55 mₑ along a, 1.35 along b and 1.65 along c, with a harmonic mean of 0.94. Their density-of-states mass, with all bands and valleys, is 0.98 mₑ. At the edge's own wavevector, the next band of its spin lies 0.08 eV higher. Among the states within 0.1 eV of the edge, that vertical distance falls to about 0.05 eV.", "Holes: 3.52 mₑ along b, 5.31 along c and 6.61 along a, with a harmonic mean of 4.81. Their density-of-states mass, with all bands and valleys, is 6.85 mₑ. At the edge's own wavevector, the next band of its spin lies 0.12 eV lower. Among the states within 0.1 eV of the edge, that vertical distance falls to about 0.05 eV.", "The magnetic cell is twice as large as the crystal's primitive cell. That folds the bands, so the next band can be the same one, brought from another wavevector.", "With a gap under 0.1 eV the masses are unsure, since a slight error in the levels could close it, or change a light mass greatly.", "The remaining notes are on the crystal's structure and ground state.", "The magnetic order is undecided, since the lowest states are too close to rank with confidence.", "In its magnetic order, a distortion strains the crystal by up to 0.3% and shifts atoms by up to 0.04 Å, which is averaged out in the structure that is given.", "Calculated moments can open a gap as narrow as this crystal's in one that is really a metal, as r²SCAN's do in TaSe₂, though a real gap may also be wider."]}, "run_times": {"this_property": ["r²SCAN single point with band energies, 6 runs (28 atoms, 192 k-points, spin-polarised): from 87 s (bands at 1 k-point) to 6.0 min (bands at 320 k-points) on 16 vCPUs (AMD EPYC), summing to 24 min.", "BoltzTraP2, band interpolation and Boltzmann transport (28 atoms, 12 bands, 500 irreducible k-points): 4 s on 4 vCPUs (Intel Xeon).", "Together these used 6.5 vCPU-hours."]}}